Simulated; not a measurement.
{"material": "amorphous Ta₁O₂.₁₄N₀.₂₄ on Ga₂AsSb", "family": "amorphous insulators on silicon, germanium and other cubic channels", "design": {"channel": "Ga2AsSb", "host": "Ta", "guest": null, "share": 0.3, "nitrogen": 0.1}, "what": "one periodic stack of amorphous Ta₁O₂.₁₄N₀.₂₄ and Ga₂AsSb(001), with two interfaces", "formula": "Ga48Ta41As20N11O98Sb20", "method": "A stack is periodic, with two abrupt interfaces on Ga₂AsSb(001), and has no native oxide, interlayer, hydrogen or fixed charge. Both of the channel's faces end in Ga. The insulator has just enough extra anions to take the electrons of the faces' cut bonds. The channel is an unstrained, ordered cell of eight atoms, and not a random alloy. The insulator was melted and quenched between the faces by the learned potential PET-MAD, with every mass set to 25 u, under restraints that keep the channel whole, its back bonds free of anions, the anions apart and the film unpolarised. Then r²SCAN relaxed it for up to about eight steps at one k-point, with the channel's inner planes held, and lined up the two sides by the potentials at their atoms. The insulator's edges are medians over 6 cells of the glass alone, which PET-MAD quenched and r²SCAN relaxed. They are from PBE0 with 1/ε∞ of exact exchange, in one snapshot of PET-MAD's zero-point and 300 K vibrations. The channel's edges are HSE06's at r²SCAN's lattice, with the valence edge raised as spin–orbit coupling raises r²SCAN's. The code is our DFT code, but for the channel's lattice and spin–orbit shift and the glass's ε∞, which are VASP's.", "check_against_measurements": {"summary": "This method failed its check, against internal photoemission from one group on 12 channels and photoemission from seven groups on silicon. Between channels, a change in the insulator's conduction edge over the channel's valence edge was 0.68 eV off (root mean square), where 0.5 was allowed and predicting no change gives 0.70. A change of insulator was 0.69 eV off for electrons, against 0.64, and 0.87 for holes, against 0.92. Without silica, both were about twice as far off as predicting no change. Against internal photoemission, the conduction edges of insulators other than silica lay 0.5 eV too low on silicon, on average, and 0.5 eV too high on germanium. Barriers for holes were 0.7 eV too high on average, and Al₂O₃'s and HfO₂'s on silicon 0.9 to 2.3 eV too high. Nine of the alloy channels weren't compared, SiGe among them. The channel's gap, which the barrier for electrons subtracts, is unchecked, as are the density, the permittivity and the bonds.", "properties": {}}, "caveats": ["The potential feels no long-range field, and it sets where the ions near the interface end up, and so the interface's dipole. Melting eight pairs again in r²SCAN moved their mean barriers by up to 0.7 eV, and the standard errors leave that out.", "A stack has a gap if r²SCAN gives it over 0.3 eV at its one k-point. The others are averaged in, and the mean is unsound if they are the majority.", "By our own rule, a cell is partly crystallised if its cations' strongest Bragg peak is over half a perfect crystal's. Glassy ones have 0.15 to 0.4 of it, and some lie between.", "The hybrid's gaps of these glasses can miss those of real films by about 2 eV either way. Silica's is 9.9 eV against a measured 8.9 (Afanas'ev and Stesmans, 2000)."], "this_stack": {"electron_barrier_ev": 1.622, "hole_barrier_ev": 2.753, "r2scan_gap_at_one_k_point_ev": 1.285}, "mean_of_all_stacks": {"electron_barrier_ev": 1.394, "hole_barrier_ev": 2.983, "percent_with_a_gap": 100.0}, "partly_crystallised": false, "strongest_bragg_peak_of_the_cations": 0.203, "mean_atom_of_the_channel_faces": {"bonds_to_insulator_anions": 2.062, "bonds_to_insulator_cations": 0.0, "bonds_along_the_face": 0.0, "share_with_under_four_bonds": 0.0}, "largest_force_left_ev_angstrom": 0.135, "quench_ps": 13.8, "structure_from_learned_potential": {"lattice_angstrom": [[11.814, 0.0, 0.0], [0.0, 11.814, 0.0], [0.0, 0.0, 33.282]], "sites_fractional": [["Ga", 0.0593, 0.0537, 0.442], ["Ga", 0.2454, 0.2749, 0.4358], ["Ga", 0.9601, 0.4704, 0.4439], ["Ga", 0.2229, 0.778, 0.449], ["Ga", 0.5445, 0.0476, 0.4517], ["Ga", 0.7441, 0.2712, 0.4342], ["Ga", 0.4487, 0.4578, 0.4422], ["Ga", 0.7619, 0.7587, 0.4439], ["As", 0.1106, 0.3832, 0.3962], ["Sb", 0.3839, 0.1287, 0.4016], ["As", 0.132, 0.8953, 0.3979], ["Sb", 0.3557, 0.6312, 0.4052], ["As", 0.6084, 0.3805, 0.3949], ["Sb", 0.8817, 0.1273, 0.4008], ["As", 0.6247, 0.8823, 0.4071], ["Sb", 0.8783, 0.6281, 0.3974], ["Ga", 0.0085, 0.2491, 0.3537], ["Ga", 0.2529, 0.0085, 0.3542], ["Ga", 0.0153, 0.7565, 0.3551], ["Ga", 0.2375, 0.5055, 0.3555], ["Ga", 0.5079, 0.2465, 0.3529], ["Ga", 0.7409, 0.9983, 0.3579], ["Ga", 0.5035, 0.7505, 0.3602], ["Ga", 0.7381, 0.5019, 0.3542], ["As", 0.125, 0.125, 0.3106], ["Sb", 0.375, 0.375, 0.3106], ["As", 0.125, 0.625, 0.3106], ["Sb", 0.375, 0.875, 0.3106], ["As", 0.625, 0.125, 0.3106], ["Sb", 0.875, 0.375, 0.3106], ["As", 0.625, 0.625, 0.3106], ["Sb", 0.875, 0.875, 0.3106], ["Ga", 0.0087, 0.0, 0.2662], ["Ga", 0.2413, 0.25, 0.2662], ["Ga", 0.0087, 0.5, 0.2662], ["Ga", 0.2413, 0.75, 0.2662], ["Ga", 0.5087, 0.0, 0.2662], ["Ga", 0.7413, 0.25, 0.2662], ["Ga", 0.5087, 0.5, 0.2662], ["Ga", 0.7413, 0.75, 0.2662], ["As", 0.125, 0.375, 0.2218], ["Sb", 0.375, 0.125, 0.2218], ["As", 0.125, 0.875, 0.2218], ["Sb", 0.375, 0.625, 0.2218], ["As", 0.625, 0.375, 0.2218], ["Sb", 0.875, 0.125, 0.2218], ["As", 0.625, 0.875, 0.2218], ["Sb", 0.875, 0.625, 0.2218], ["Ga", 0.0087, 0.25, 0.1775], ["Ga", 0.2413, 0.0, 0.1775], ["Ga", 0.0087, 0.75, 0.1775], ["Ga", 0.2413, 0.5, 0.1775], ["Ga", 0.5087, 0.25, 0.1775], ["Ga", 0.7413, 0.0, 0.1775], ["Ga", 0.5087, 0.75, 0.1775], ["Ga", 0.7413, 0.5, 0.1775], ["As", 0.125, 0.125, 0.1331], ["Sb", 0.375, 0.375, 0.1331], ["As", 0.125, 0.625, 0.1331], ["Sb", 0.375, 0.875, 0.1331], ["As", 0.625, 0.125, 0.1331], ["Sb", 0.875, 0.375, 0.1331], ["As", 0.625, 0.625, 0.1331], ["Sb", 0.875, 0.875, 0.1331], ["Ga", 0.0062, 0.0067, 0.087], ["Ga", 0.2452, 0.2409, 0.0886], ["Ga", 0.0046, 0.5049, 0.0885], ["Ga", 0.2466, 0.7438, 0.0894], ["Ga", 0.4988, 0.0142, 0.0894], ["Ga", 0.7451, 0.2425, 0.0872], ["Ga", 0.5104, 0.5035, 0.0863], ["Ga", 0.7307, 0.7565, 0.0904], ["As", 0.1227, 0.3653, 0.049], ["Sb", 0.3682, 0.1202, 0.0362], ["As", 0.1406, 0.884, 0.0485], ["Sb", 0.3786, 0.6302, 0.0421], ["As", 0.635, 0.3729, 0.0424], ["Sb", 0.8615, 0.1123, 0.038], ["As", 0.6168, 0.8899, 0.0506], ["Sb", 0.8615, 0.6341, 0.0449], ["Ga", 0.9848, 0.2668, 0.0025], ["Ga", 0.2631, 0.9539, 0.9897], ["Ga", 0.0277, 0.7495, 0.0137], ["Ga", 0.2652, 0.4669, 0.0088], ["Ga", 0.4901, 0.2774, 0.9994], ["Ga", 0.7019, 0.985, 0.9903], ["Ga", 0.4898, 0.7989, 0.0023], ["Ga", 0.7794, 0.4734, 0.9986], ["O", 0.0627, 0.9957, 0.4946], ["O", 0.0919, 0.4836, 0.8446], ["Ta", 0.0548, 0.5083, 0.9597], ["Ta", 0.8715, 0.1852, 0.7776], ["O", 0.2299, 0.892, 0.6638], ["O", 0.7207, 0.5371, 0.5489], ["O", 0.6162, 0.6889, 0.9859], ["O", 0.8728, 0.854, 0.4666], ["Ta", 0.8746, 0.0491, 0.674], ["O", 0.7212, 0.2379, 0.7737], ["O", 0.7949, 0.8867, 0.9581], ["O", 0.926, 0.7127, 0.6402], ["O", 0.9274, 0.9353, 0.5506], ["Ta", 0.3082, 0.728, 0.537], ["O", 0.0238, 0.2032, 0.9533], ["O", 0.2264, 0.7514, 0.9034], ["O", 0.7258, 0.4776, 0.9463], ["O", 0.6149, 0.4882, 0.7091], ["O", 0.8924, 0.1535, 0.6312], ["O", 0.7928, 0.9089, 0.6948], ["O", 0.211, 0.1602, 0.6678], ["Ta", 0.42, 0.0793, 0.5557], ["Ta", 0.1263, 0.6598, 0.8749], ["Ta", 0.9498, 0.4702, 0.8222], ["O", 0.7546, 0.8283, 0.8801], ["O", 0.0461, 0.1464, 0.7743], ["O", 0.0161, 0.4985, 0.4945], ["N", 0.6141, 0.9535, 0.8293], ["O", 0.074, 0.578, 0.7026], ["Ta", 0.6266, 0.9777, 0.6923], ["Ta", 0.5383, 0.5703, 0.8097], ["Ta", 0.5604, 0.6414, 0.7067], ["O", 0.0297, 0.7734, 0.7562], ["O", 0.8462, 0.4423, 0.8661], ["Ta", 0.6389, 0.1718, 0.5264], ["O", 0.903, 0.7293, 0.5362], ["O", 0.491, 0.6093, 0.7589], ["O", 0.6486, 0.4531, 0.7916], ["Ta", 0.7557, 0.9767, 0.8497], ["Ta", 0.2658, 0.4426, 0.8274], ["O", 0.1482, 0.3246, 0.5375], ["O", 0.2469, 0.7136, 0.7216], ["O", 0.0751, 0.0426, 0.6006], ["O", 0.9268, 0.3252, 0.8015], ["O", 0.4962, 0.0925, 0.885], ["N", 0.1331, 0.1871, 0.4633], ["O", 0.361, 0.8441, 0.976], ["Ta", 0.6949, 0.4785, 0.4978], ["O", 0.294, 0.0565, 0.8352], ["O", 0.497, 0.9514, 0.5752], ["Ta", 0.0155, 0.8305, 0.8095], ["O", 0.4735, 0.1114, 0.7951], ["N", 0.6528, 0.7193, 0.7954], ["Ta", 0.1345, 0.6431, 0.7518], ["O", 0.5865, 0.8994, 0.9604], ["O", 0.9477, 0.98, 0.9083], ["Ta", 0.6593, 0.3677, 0.745], ["O", 0.3443, 0.3641, 0.463], ["N", 0.0297, 0.5878, 0.9129], ["O", 0.1229, 0.7026, 0.8158], ["O", 0.5213, 0.1967, 0.5682], ["Ta", 0.1123, 0.4833, 0.5381], ["O", 0.4283, 0.8888, 0.7937], ["N", 0.0445, 0.5361, 0.5851], ["Ta", 0.9145, 0.8193, 0.9235], ["O", 0.7249, 0.0641, 0.8945], ["O", 0.8706, 0.1286, 0.7261], ["O", 0.9453, 0.4734, 0.6585], ["O", 0.5452, 0.8058, 0.7222], ["O", 0.5383, 0.4496, 0.8922], ["O", 0.0926, 0.9607, 0.8117], ["O", 0.4157, 0.7929, 0.6296], ["N", 0.5122, 0.0668, 0.5065], ["O", 0.2735, 0.1128, 0.5318], ["Ta", 0.7596, 0.711, 0.8365], ["O", 0.1954, 0.4415, 0.956], ["Ta", 0.551, 0.8124, 0.5938], ["O", 0.0384, 0.0452, 0.6878], ["O", 0.8448, 0.08, 0.8175], ["O", 0.6456, 0.1214, 0.9691], ["O", 0.812, 0.4055, 0.4618], ["O", 0.004, 0.7868, 0.871], ["Ta", 0.7707, 0.7953, 0.6469], ["O", 0.3209, 0.0562, 0.6051], ["O", 0.674, 0.5832, 0.8572], ["O", 0.3319, 0.8026, 0.4876], ["Ta", 0.9084, 0.0649, 0.5816], ["N", 0.2649, 0.1569, 0.7492], ["O", 0.2716, 0.5869, 0.8618], ["O", 0.8167, 0.3873, 0.726], ["O", 0.9928, 0.5199, 0.7669], ["O", 0.4293, 0.634, 0.6779], ["O", 0.1847, 0.0159, 0.9463], ["O", 0.8134, 0.6916, 0.9303], ["O", 0.4218, 0.4556, 0.8153], ["Ta", 0.5756, 0.8607, 0.7768], ["O", 0.1897, 0.6605, 0.6396], ["O", 0.3894, 0.3956, 0.9836], ["O", 0.7071, 0.1004, 0.6746], ["Ta", 0.7033, 0.4446, 0.8938], ["Ta", 0.4396, 0.9923, 0.8417], ["Ta", 0.1248, 0.1679, 0.7183], ["Ta", 0.0314, 0.598, 0.6376], ["O", 0.5476, 0.4971, 0.4834], ["O", 0.8864, 0.6259, 0.8224], ["Ta", 0.7492, 0.7012, 0.5448], ["O", 0.6429, 0.8136, 0.5369], ["O", 0.5016, 0.2754, 0.941], ["O", 0.2261, 0.8191, 0.5671], ["N", 0.7039, 0.7187, 0.6009], ["O", 0.239, 0.5784, 0.5315], ["Ta", 0.1633, 0.1354, 0.818], ["O", 0.3856, 0.5816, 0.9292], ["Ta", 0.1951, 0.0307, 0.6359], ["O", 0.4505, 0.7112, 0.561], ["O", 0.0203, 0.8065, 0.962], ["O", 0.7557, 0.1055, 0.5556], ["O", 0.8525, 0.8545, 0.8152], ["O", 0.2162, 0.2944, 0.8156], ["O", 0.518, 0.2874, 0.7359], ["Ta", 0.6637, 0.7671, 0.9418], ["O", 0.4804, 0.051, 0.7059], ["O", 0.7317, 0.6455, 0.4839], ["N", 0.6215, 0.8841, 0.6436], ["O", 0.6695, 0.1605, 0.4666], ["O", 0.6558, 0.9756, 0.751], ["O", 0.9286, 0.4108, 0.9803], ["Ta", 0.1278, 0.1686, 0.5195], ["Ta", 0.9831, 0.8491, 0.5056], ["O", 0.1033, 0.7576, 0.486], ["O", 0.5433, 0.7246, 0.9084], ["Ta", 0.4074, 0.4247, 0.9238], ["O", 0.8611, 0.9434, 0.626], ["Ta", 0.6072, 0.163, 0.9166], ["O", 0.4519, 0.6727, 0.8401], ["Ta", 0.9666, 0.4386, 0.7139], ["Ta", 0.427, 0.1539, 0.7456], ["O", 0.7042, 0.6891, 0.6842], ["O", 0.223, 0.5288, 0.7798], ["Ta", 0.3003, 0.7457, 0.6645], ["O", 0.6717, 0.3276, 0.5196], ["Ta", 0.3867, 0.71, 0.8902], ["O", 0.0952, 0.612, 0.9986], ["N", 0.0609, 0.3142, 0.7145], ["O", 0.4, 0.8707, 0.8757], ["Ta", 0.0653, 0.0858, 0.9192], ["N", 0.0963, 0.1489, 0.8684], ["O", 0.9799, 0.1642, 0.5435], ["O", 0.3106, 0.3791, 0.8841], ["O", 0.6903, 0.2853, 0.8931]]}, "structure_after_r2scan": {"lattice_angstrom": [[11.814, 0.0, 0.0], [0.0, 11.814, 0.0], [0.0, 0.0, 33.282]], "sites_fractional": [["Ga", 0.0568, 0.0477, 0.4415], ["Ga", 0.2452, 0.2708, 0.4367], ["Ga", 0.9606, 0.4655, 0.4442], ["Ga", 0.2249, 0.7709, 0.4492], ["Ga", 0.5463, 0.0404, 0.451], ["Ga", 0.7413, 0.2672, 0.4341], ["Ga", 0.4475, 0.4532, 0.4419], ["Ga", 0.7601, 0.7541, 0.4428], ["As", 0.1105, 0.38, 0.3966], ["Sb", 0.3841, 0.125, 0.4026], ["As", 0.1344, 0.8934, 0.3983], ["Sb", 0.3556, 0.6273, 0.4051], ["As", 0.6062, 0.3772, 0.3947], ["Sb", 0.8809, 0.126, 0.4012], ["As", 0.6243, 0.8797, 0.4066], ["Sb", 0.8796, 0.6245, 0.3975], ["Ga", 0.0073, 0.2473, 0.3535], ["Ga", 0.2527, 0.0081, 0.354], ["Ga", 0.0156, 0.7556, 0.3553], ["Ga", 0.2362, 0.5039, 0.3553], ["Ga", 0.5047, 0.243, 0.3527], ["Ga", 0.7409, 0.998, 0.3577], ["Ga", 0.5024, 0.748, 0.3596], ["Ga", 0.7373, 0.5006, 0.3544], ["As", 0.125, 0.125, 0.3106], ["Sb", 0.375, 0.375, 0.3106], ["As", 0.125, 0.625, 0.3106], ["Sb", 0.375, 0.875, 0.3106], ["As", 0.625, 0.125, 0.3106], ["Sb", 0.875, 0.375, 0.3106], ["As", 0.625, 0.625, 0.3106], ["Sb", 0.875, 0.875, 0.3106], ["Ga", 0.0087, 0.0, 0.2662], ["Ga", 0.2413, 0.25, 0.2662], ["Ga", 0.0087, 0.5, 0.2662], ["Ga", 0.2413, 0.75, 0.2662], ["Ga", 0.5087, 0.0, 0.2662], ["Ga", 0.7413, 0.25, 0.2662], ["Ga", 0.5087, 0.5, 0.2662], ["Ga", 0.7413, 0.75, 0.2662], ["As", 0.125, 0.375, 0.2218], ["Sb", 0.375, 0.125, 0.2218], ["As", 0.125, 0.875, 0.2218], ["Sb", 0.375, 0.625, 0.2218], ["As", 0.625, 0.375, 0.2218], ["Sb", 0.875, 0.125, 0.2218], ["As", 0.625, 0.875, 0.2218], ["Sb", 0.875, 0.625, 0.2218], ["Ga", 0.0087, 0.25, 0.1775], ["Ga", 0.2413, 0.0, 0.1775], ["Ga", 0.0087, 0.75, 0.1775], ["Ga", 0.2413, 0.5, 0.1775], ["Ga", 0.5087, 0.25, 0.1775], ["Ga", 0.7413, 0.0, 0.1775], ["Ga", 0.5087, 0.75, 0.1775], ["Ga", 0.7413, 0.5, 0.1775], ["As", 0.125, 0.125, 0.1331], ["Sb", 0.375, 0.375, 0.1331], ["As", 0.125, 0.625, 0.1331], ["Sb", 0.375, 0.875, 0.1331], ["As", 0.625, 0.125, 0.1331], ["Sb", 0.875, 0.375, 0.1331], ["As", 0.625, 0.625, 0.1331], ["Sb", 0.875, 0.875, 0.1331], ["Ga", 0.0091, 0.003, 0.0869], ["Ga", 0.2479, 0.2372, 0.0886], ["Ga", 0.0058, 0.504, 0.0886], ["Ga", 0.2463, 0.7438, 0.0904], ["Ga", 0.5006, 0.0124, 0.0892], ["Ga", 0.7472, 0.2394, 0.0874], ["Ga", 0.5155, 0.4989, 0.0873], ["Ga", 0.7316, 0.7554, 0.0898], ["As", 0.1245, 0.3624, 0.0494], ["Sb", 0.3708, 0.1177, 0.0354], ["As", 0.1448, 0.8811, 0.0473], ["Sb", 0.3778, 0.624, 0.0447], ["As", 0.6398, 0.3701, 0.0422], ["Sb", 0.8645, 0.1084, 0.0379], ["As", 0.6172, 0.8876, 0.0496], ["Sb", 0.8647, 0.6324, 0.0443], ["Ga", 0.9891, 0.2618, 0.0032], ["Ga", 0.2724, 0.9487, 0.9888], ["Ga", 0.0343, 0.7415, 0.0135], ["Ga", 0.2705, 0.4607, 0.0101], ["Ga", 0.4961, 0.2732, 0.9993], ["Ga", 0.7078, 0.9851, 0.9903], ["Ga", 0.4874, 0.7831, 0.0056], ["Ga", 0.7869, 0.4686, 0.9991], ["O", 0.0619, 0.9891, 0.4945], ["O", 0.0929, 0.4749, 0.845], ["Ta", 0.0648, 0.496, 0.9602], ["Ta", 0.8704, 0.1813, 0.777], ["O", 0.2304, 0.8823, 0.6632], ["O", 0.7211, 0.5304, 0.5479], ["O", 0.6156, 0.694, 0.9862], ["O", 0.8679, 0.8506, 0.4668], ["Ta", 0.8731, 0.0383, 0.6739], ["O", 0.7192, 0.2303, 0.7755], ["O", 0.8054, 0.878, 0.9621], ["O", 0.9291, 0.7016, 0.6383], ["O", 0.9247, 0.9258, 0.5504], ["Ta", 0.314, 0.709, 0.5379], ["O", 0.0309, 0.1993, 0.9542], ["O", 0.227, 0.7473, 0.904], ["O", 0.7302, 0.4714, 0.9471], ["O", 0.6174, 0.4814, 0.7098], ["O", 0.8908, 0.1418, 0.6309], ["O", 0.7938, 0.8966, 0.6947], ["O", 0.2096, 0.1495, 0.6671], ["Ta", 0.4207, 0.0672, 0.5543], ["Ta", 0.1277, 0.655, 0.8757], ["Ta", 0.9506, 0.463, 0.8228], ["O", 0.7559, 0.8325, 0.8816], ["O", 0.0488, 0.1409, 0.7738], ["O", 0.0178, 0.4852, 0.4951], ["N", 0.6165, 0.9547, 0.8294], ["O", 0.0768, 0.5677, 0.7034], ["Ta", 0.6274, 0.9629, 0.6929], ["Ta", 0.5435, 0.5652, 0.812], ["Ta", 0.567, 0.6355, 0.7074], ["O", 0.0302, 0.7662, 0.7565], ["O", 0.8441, 0.4343, 0.8659], ["Ta", 0.6391, 0.1651, 0.5263], ["O", 0.9046, 0.7191, 0.535], ["O", 0.5035, 0.6103, 0.7608], ["O", 0.6506, 0.447, 0.7916], ["Ta", 0.759, 0.9764, 0.8499], ["Ta", 0.2678, 0.4378, 0.828], ["O", 0.1516, 0.309, 0.5376], ["O", 0.247, 0.7074, 0.722], ["O", 0.0749, 0.0332, 0.5997], ["O", 0.9302, 0.3178, 0.8016], ["O", 0.4976, 0.0856, 0.8844], ["N", 0.132, 0.1804, 0.463], ["O", 0.3716, 0.8394, 0.9748], ["Ta", 0.6936, 0.4728, 0.4969], ["O", 0.2953, 0.0525, 0.8342], ["O", 0.4919, 0.9374, 0.5744], ["Ta", 0.0169, 0.8244, 0.8099], ["O", 0.4722, 0.1031, 0.7934], ["N", 0.6624, 0.717, 0.7991], ["Ta", 0.135, 0.6363, 0.7523], ["O", 0.5999, 0.908, 0.956], ["O", 0.9529, 0.9768, 0.91], ["Ta", 0.6602, 0.3603, 0.7454], ["O", 0.3436, 0.3608, 0.4637], ["N", 0.0367, 0.5772, 0.9142], ["O", 0.1229, 0.6952, 0.8161], ["O", 0.5219, 0.1841, 0.5676], ["Ta", 0.116, 0.4672, 0.5378], ["O", 0.4354, 0.8795, 0.7943], ["N", 0.0513, 0.5208, 0.5858], ["Ta", 0.9179, 0.8178, 0.925], ["O", 0.7282, 0.0647, 0.8942], ["O", 0.8712, 0.1225, 0.7257], ["O", 0.947, 0.4642, 0.6593], ["O", 0.558, 0.8009, 0.723], ["O", 0.5377, 0.4472, 0.8952], ["O", 0.0945, 0.9544, 0.812], ["O", 0.4171, 0.7806, 0.6294], ["N", 0.5146, 0.0572, 0.5059], ["O", 0.2755, 0.0978, 0.529], ["Ta", 0.7651, 0.7066, 0.8411], ["O", 0.2095, 0.4333, 0.9557], ["Ta", 0.5531, 0.801, 0.5934], ["O", 0.0369, 0.0352, 0.6884], ["O", 0.8511, 0.075, 0.817], ["O", 0.6502, 0.1243, 0.9702], ["O", 0.8108, 0.4017, 0.4609], ["O", 0.0057, 0.7801, 0.8718], ["Ta", 0.7764, 0.7842, 0.6459], ["O", 0.3189, 0.0488, 0.6038], ["O", 0.6735, 0.5767, 0.8583], ["O", 0.3325, 0.786, 0.4889], ["Ta", 0.9082, 0.0575, 0.5804], ["N", 0.2674, 0.1484, 0.7471], ["O", 0.2722, 0.584, 0.8612], ["O", 0.8191, 0.3746, 0.7272], ["O", 0.9918, 0.513, 0.7675], ["O", 0.4327, 0.6293, 0.6805], ["O", 0.1922, 0.0111, 0.9459], ["O", 0.8135, 0.6895, 0.9266], ["O", 0.4248, 0.4534, 0.8157], ["Ta", 0.5841, 0.8556, 0.7788], ["O", 0.194, 0.6465, 0.6407], ["O", 0.4004, 0.3975, 0.986], ["O", 0.7078, 0.087, 0.6749], ["Ta", 0.703, 0.4387, 0.895], ["Ta", 0.4402, 0.988, 0.8414], ["Ta", 0.1243, 0.1583, 0.7183], ["Ta", 0.0351, 0.5858, 0.6375], ["O", 0.5466, 0.4936, 0.4828], ["O", 0.8886, 0.6195, 0.8245], ["Ta", 0.7499, 0.6933, 0.5438], ["O", 0.6426, 0.8057, 0.5367], ["O", 0.4961, 0.2676, 0.9408], ["O", 0.2283, 0.7961, 0.5679], ["N", 0.7065, 0.7098, 0.6003], ["O", 0.243, 0.5616, 0.5306], ["Ta", 0.1638, 0.1313, 0.8182], ["O", 0.3854, 0.5796, 0.9297], ["Ta", 0.1952, 0.0212, 0.6352], ["O", 0.4569, 0.6932, 0.5622], ["O", 0.0281, 0.7973, 0.9616], ["O", 0.757, 0.098, 0.5552], ["O", 0.8552, 0.8492, 0.817], ["O", 0.2196, 0.2891, 0.8153], ["O", 0.5202, 0.28, 0.7352], ["Ta", 0.6651, 0.77, 0.9415], ["O", 0.4821, 0.0374, 0.7057], ["O", 0.7309, 0.6401, 0.4829], ["N", 0.6241, 0.8721, 0.6431], ["O", 0.6676, 0.1538, 0.4657], ["O", 0.6615, 0.9704, 0.7514], ["O", 0.9333, 0.4051, 0.981], ["Ta", 0.1284, 0.1542, 0.5187], ["Ta", 0.9802, 0.8413, 0.5046], ["O", 0.0981, 0.7525, 0.4825], ["O", 0.543, 0.7262, 0.9088], ["Ta", 0.4038, 0.4216, 0.9256], ["O", 0.8626, 0.932, 0.6262], ["Ta", 0.6058, 0.1574, 0.9175], ["O", 0.455, 0.6674, 0.8415], ["Ta", 0.9691, 0.4298, 0.7146], ["Ta", 0.4299, 0.1458, 0.7438], ["O", 0.7111, 0.6787, 0.684], ["O", 0.2235, 0.5227, 0.7801], ["Ta", 0.3019, 0.7368, 0.6648], ["O", 0.6695, 0.3202, 0.5181], ["Ta", 0.3875, 0.7074, 0.891], ["O", 0.101, 0.6021, 0.9986], ["N", 0.0654, 0.3072, 0.7142], ["O", 0.3977, 0.867, 0.8747], ["Ta", 0.0716, 0.0819, 0.9202], ["N", 0.0995, 0.1444, 0.8687], ["O", 0.9788, 0.1555, 0.543], ["O", 0.3125, 0.377, 0.8837], ["O", 0.6859, 0.2806, 0.8939]]}, "definitions": "The barrier for holes is the channel's valence edge less the insulator's, and that for electrons is the insulator's conduction edge less the channel's. By our own rule, the glass's valence edge passes over one filled level for every 20 anions, which in oxides usually puts it 0.2 to 0.7 eV under the highest, and with nitrogen can put it further. Its conduction edge passes over up to as many empty levels that are spread over fewer than ten atoms.", "run_times": ["r²SCAN and HSE06 on the channel's crystal in our DFT code (8 atoms): 91 s on 16 vCPUs (AMD EPYC).", "melt, quench and vibrations of the glass with PET-MAD, 6 runs (98 atoms): 808 to 2,066 s each on 4 vCPUs (AMD EPYC, Intel Xeon).", "r²SCAN relaxation of the glass in our DFT code, 6 runs (98 atoms): 106 to 384 s each on 16 vCPUs (AMD EPYC).", "levels of the glass in our DFT code, once with HSE06 and twice with dielectric-dependent PBE0, 6 runs (98 atoms): 179 to 394 s each on 16 vCPUs (AMD EPYC).", "melt and quench of the insulator on the channel with PET-MAD, 10 runs (238 atoms): 737 to 4,923 s each on 16 vCPUs (AMD EPYC, Intel Xeon).", "r²SCAN relaxation of the stack in our DFT code, 10 runs (238 atoms): 312 to 1,064 s each on 16 vCPUs (AMD EPYC, Intel Xeon)."]}